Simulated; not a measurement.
{"formula": "K3Cu2FeF9", "space_group": "P-3m1", "property": "relaxed structure and formation energy", "method": {"name": "r²SCAN+U (U = 2.5 eV on Fe)", "program": "dft", "known_error": "On oxides and halides with a U in our tests, it missed measured formation enthalpies by 0.03 eV per atom and volumes by 1% on average. Its competing phases and elements may have used any of our builds. Put on one zero, their energies agreed within 0.13 meV per atom in nine of ten, but about one magnetic run in fifty ended in another state."}, "notes": ["A learned potential took the relaxation's first steps, and DFT finished it. No distortion of lower symmetry was looked for, except any that an order of spins or orbitals brings, so the crystal may be unstable against one.", "The hull is built from a list of measured and predicted phases of these elements, in the same method. Most of those were relaxed by a learned potential and then loosely by DFT, which in a few left the potential's cell as it was.", "The energies of the metals with a U, and of O₂, F₂ and Cl₂, each have a shift that is fitted to measured formation enthalpies.", "In our tests on fluorides of Cr and Co, the method favoured the metal's higher valence by about 0.2 eV per metal atom, which bears on the energy above the hull.", "The states at the Fermi level are averaged over about 0.1 eV.", "A label such as K1 counts that element's sites, in the structure's order.", "The formation energy is relative to bcc K, fcc Cu, Fe's fitted energy and F₂'s fitted energy.", "Our list of phases has no other structure of this formula, so none was compared.", "r²SCAN+U can choose the wrong magnetic order, or give one to a crystal that really has none."], "caution": "Some of these results are doubtful; see the notes after them.", "structure": {"cell": {"a": 5.742, "c": 7.002}, "sites": [["K", "1a", 0, 0, 0], ["K", "2d", "1/3", "2/3", 0.3245], ["Cu", "2d", "1/3", "2/3", 0.8372], ["Fe", "1b", 0, 0, 0.5], ["F", "3e", 0.5, 0, 0], ["F", "6i", 0.1647, 0.8353, 0.6617]], "relaxed_in": "r²SCAN+U (U = 2.5 eV on Fe)", "before_relaxation": {"source": "a calculated one from the Alexandria database", "space_group": "P-3m1", "cell": {"a": 5.849, "c": 7.202}, "sites": [["K", "1a", 0, 0, 0], ["K", "2d", "1/3", "2/3", 0.3151], ["Cu", "2d", "1/3", "2/3", 0.8376], ["Fe", "1b", 0, 0, 0.5], ["F", "3e", 0.5, 0, 0], ["F", "6i", 0.1596, 0.8404, 0.657]]}}, "values": {"formation_energy_eV_per_atom": -2.516, "energy_above_hull_meV_per_atom": 34, "band_gap_eV": 0.0, "states_at_fermi_level_per_eV_per_atom": 0.51, "unenhanced_sommerfeld_coefficient_mJ_per_K2_per_mol_of_atoms": 1.2, "density_g_per_cm3": 3.91, "volume_Å3_per_atom": 13.33, "magnetic_order": "ferrimagnetic", "kind_of_order_is_decided_in_this_method": true, "net_moment_μB_per_formula_unit": 2.99, "dimensions_of_bonding": 3, "is_polar": false, "nearest_neighbours_Å": {"Fe–F": 1.99, "Cu–F": 2.01, "K–F": 2.81}, "neighbours": {"K1": "12 F (6 at 2.87 and 6 at 2.88 Å) [KF₁₂ cuboctahedron]", "K2": "12 F (3 at 2.81, 6 at 2.87 and 3 at 2.90 Å) [KF₁₂ cuboctahedron]", "Cu": "6 F (3 at 2.01 and 3 at 2.08 Å) [CuF₆ octahedron]", "Fe": "6 F at 1.99 Å [FeF₆ octahedron]", "F1": "2 Cu at 2.01 Å (180° apart) and 4 K (2 at 2.81 and 2 at 2.87 Å)", "F2": "1 Fe at 1.99 Å, 1 Cu at 2.08 Å (Fe–F–Cu 178°) and 4 K (2 at 2.87, 1 at 2.88 and 1 at 2.90 Å)"}, "shortest_distances_of_other_pairs_Å": {"K–Cu": 3.41, "K–Fe": 3.5}, "lowest_mixture_of_other_formulas": [{"formula": "KCuF3", "space_group": "I4/mcm", "share_of_atoms": 0.5, "formation_energy_eV_per_atom": -2.403, "structure_is_from": "the Materials Project"}, {"formula": "K2FeF5", "space_group": "C2/m", "share_of_atoms": 0.267, "formation_energy_eV_per_atom": -2.925, "structure_is_from": "the Materials Project"}, {"formula": "KFeF4", "space_group": "Cmcm", "share_of_atoms": 0.2, "formation_energy_eV_per_atom": -2.843, "structure_is_from": "the Materials Project"}, {"formula": "Cu", "share_of_atoms": 0.033}], "energy_above_that_mixture_meV_per_atom": 34}, "notes_on_the_results": {"notes": ["Through its 6 F, Cu shares corners with 3 Cu (Cu–F–Cu 180°) and 3 Fe. Through its 6 F, Fe shares corners with 6 Cu. That count leaves out K.", "Against the structure on which the magnetic orders were first compared, the lowest one's relaxation strains the crystal by up to 1.1% and shifts atoms by up to 0.07 Å.", "The Cu ions lie on a symmetry axis and, by a rough count from the net moment, may have their d level partly filled. Uniform strains that split it led to no clearly lower state, but no run started from a Jahn–Teller distortion that alternates from ion to ion. So r²SCAN+U could have missed a gap that needs such a distortion, or an order of the orbitals or charges.", "Occupations of the d shells' natural orbitals, out of 1 for each spin, with U = 2.5 eV on Fe: Fe, majority 1.00 × 3, 0.99 × 2 and minority 0.55, 0.14 × 2, 0.05 × 2.", "The electrons with a U may settle in several states, and this is the lowest that a search found in this cell.", "Its Fermi level lies about 0.5 eV below a gap of about 1.4 eV, with 2 holes between them for every 15 atoms.", "The crystal comes out as a metal with its U, which suits insulators: a U favours moments, and an order of charges or orbitals that would open a gap can be missed."]}, "run_times": {"relaxation_and_ground_state": ["The learned potential PET-OMat, first guess at the structure, which DFT may not use (15 atoms): 8 s on 4 vCPUs (Intel Xeon).", "r²SCAN+U single point, 6 runs (15 atoms, spin-polarised): from 9 s (36 k-points, light settings) to 31 s (144 k-points, light settings) on 4 vCPUs (Intel Xeon), summing to 2.1 min.", "r²SCAN+U single point, 13 runs (spin-polarised): from 11 s (15 atoms, 100 k-points, light settings) to 83 s (60 atoms, 60 k-points, light settings) on 16 vCPUs, summing to 5.0 min.", "r²SCAN+U search for the lowest filling of the orbitals, 2 runs (15 atoms, 18 k-points, spin-polarised, light settings): 24 to 27 s each on 4 vCPUs (Intel Xeon).", "r²SCAN+U relaxation, 2 runs (15 atoms, 243 k-points, spin-polarised): 29 s (6 steps) and 41 s (10 steps) on 16 vCPUs (Intel Xeon).", "r²SCAN+U single point, 5 runs (15 atoms, light settings): from 23 s (144 k-points) to 75 s (144 k-points, spin-polarised) on 4 vCPUs (Intel Xeon), summing to 3.2 min.", "r²SCAN+U single point, 3 runs (15 atoms, spin-polarised): from 24 s (100 k-points, light settings) to 73 s (525 k-points) on 16 vCPUs (Intel Xeon), summing to 2.0 min.", "r²SCAN+U single point with band energies, 2 runs (15 atoms, 525 k-points, spin-polarised): 31 s (bands at 8 k-points) and 34 s (bands at 131 k-points) on 16 vCPUs (Intel Xeon).", "Together these used 2.9 vCPU-hours."]}}